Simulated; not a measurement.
{"formula": "MgV2O2F6", "space_group": "P1", "property": "electric field gradients and quadrupole couplings", "method": {"name": "r²SCAN+U (U = 1 eV on V)", "program": "dft", "known_error": "In our tests on 74 crystals, none a known magnet or with a U, 83 quadrupole couplings lay typically 10% from the measured ones, but small ones can be far off, and in four salts with nearly degenerate d orbitals Fe's Mössbauer splittings were mostly 1.6 to 3 times too large."}, "notes": ["The gradients are for atoms at rest. Vzz is the tensor's principal value of largest size. A coupling is the size of eQVzz/h, for the isotope's tabulated quadrupole moment Q (Stone, IAEA, INDC(NDS)-0833, 2021). A site's number counts its element's sites in the structure's order.", "The gradients are those of the magnetic state, whose order, uneven filling of the orbitals or slight distortion can give a site a gradient or an asymmetry that the structure's symmetry forbids. Where it makes a site's atoms differ, the largest is given. An NQR line leaves out the hyperfine field of that order, which would split it.", "The remaining notes are on the crystal's structure and ground state.", "In our tests on five chlorides and bromides, the gap in r²SCAN with a U was up to 1.5 eV too narrow. We have tested no fluoride, whose gap may be several eV too narrow.", "r²SCAN+U can choose the wrong magnetic order, or give one to a crystal that really has none.", "A U can give moments to a compound with one d electron that really has none, as it does the metal SrVO₃, and VO₂, whose ions really pair."], "caution": "Some of these results are doubtful; see the notes after them.", "values": {"sites": {"Mg": {"Vzz_1e21_V_per_m2": 0.63, "asymmetry": 0.36, "isotope": "25Mg", "quadrupole_coupling_size_MHz": 3.02, "highest_NQR_line_MHz": 0.884}, "V1": {"Vzz_1e21_V_per_m2": 5.18, "asymmetry": 0.15, "Vzz_axis": "towards a neighbouring F", "isotope": "51V", "quadrupole_coupling_size_MHz": 6.51, "highest_NQR_line_MHz": 1.39}, "V2": {"Vzz_1e21_V_per_m2": 8.13, "asymmetry": 0.33, "Vzz_axis": "towards a neighbouring O", "isotope": "51V", "quadrupole_coupling_size_MHz": 10.2, "highest_NQR_line_MHz": 2.17}, "O1": {"Vzz_1e21_V_per_m2": 2.39, "asymmetry": 0.1, "isotope": "17O", "quadrupole_coupling_size_MHz": 1.48, "highest_NQR_line_MHz": 0.443}, "O2": {"Vzz_1e21_V_per_m2": 2.61, "asymmetry": 0.55, "isotope": "17O", "quadrupole_coupling_size_MHz": 1.62, "highest_NQR_line_MHz": 0.46}, "F1": {"Vzz_1e21_V_per_m2": 7.13, "asymmetry": 0.18}, "F2": {"Vzz_1e21_V_per_m2": 8.28, "asymmetry": 0.44}, "F3": {"Vzz_1e21_V_per_m2": 10.4, "asymmetry": 0.26}, "F4": {"Vzz_1e21_V_per_m2": 8.49, "asymmetry": 0.33}, "F5": {"Vzz_1e21_V_per_m2": -8.37, "asymmetry": 0.96}, "F6": {"Vzz_1e21_V_per_m2": 7.82, "asymmetry": 0.14}}}, "structure": {"cell": {"a": 5.144, "b": 5.974, "c": 5.42, "alpha": 83, "beta": 102.75, "gamma": 96.18}, "sites": [["Mg", "1a", 0, 0, 0], ["V", "1a", 0.4757, 0.2135, 0.5663], ["V", "1a", 0.9593, 0.5205, 0.2476], ["O", "1a", 0.2358, 0.4653, 0.4477], ["O", "1a", 0.715, 0.3664, 0.4491], ["F", "1a", 0.0847, 0.691, 0.9728], ["F", "1a", 0.2774, 0.1528, 0.8234], ["F", "1a", 0.2806, 1.0461, 0.3174], ["F", "1a", 0.6817, 0.9726, 0.7245], ["F", "1a", 0.8507, 0.289, 0.03], ["F", "1a", 0.8203, 0.7934, 0.2534]], "relaxed_in": "r²SCAN+U (U = 1 eV on V)", "starting_structure": "a calculated one from the Materials Project"}, "ground_state": {"method": "r²SCAN+U", "program": "dft", "energy_above_hull_meV_per_atom": 102, "magnetic_order": "ferromagnetic", "kind_of_order_is_decided_in_this_method": false}, "notes_on_the_results": {"notes": ["By Löwdin's projections, V1's d orbitals hold 3.08 electrons, and dxy + dx²−y² − (dxz + dyz)/2 − dz² is −0.07, with z along the axis of Vzz; V2's d orbitals hold 3.12 electrons, and dxy + dx²−y² − (dxz + dyz)/2 − dz² is +0.33, with z along the axis of Vzz. These counts move charge from anions to cations, so they compare only between sites with like neighbours, and to about 0.03 electron. A positive imbalance makes Vzz more positive, but uneven p orbitals, which aren't counted, often outweigh it.", "Where the asymmetry is near 1, Vzz's sign and axis say little.", "The remaining notes are on the crystal's structure and ground state.", "The crystal's relaxation moved far from the starting structure.", "Another structure of this formula, one from the Materials Project in space group P1 too but with its atoms arranged differently, lies 39 meV per atom below the crystal.", "The magnetic order is undecided, since the lowest states are too close to rank with confidence.", "The electrons with a U may settle in several states, and this is the lowest that a search found in this cell."]}, "run_times": {"this_property": ["r²SCAN+U single point with electric field gradients (11 atoms, 384 k-points, spin-polarised): 83 s on 16 vCPUs (Intel Xeon).", "r²SCAN+U single point (11 atoms, 384 k-points, spin-polarised): 1.8 min on 16 vCPUs (Intel Xeon).", "Together these used 50 vCPU-minutes."]}}